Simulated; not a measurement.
{"fragment": "CHCC", "formula": "C3H", "face": "η₂-CuAl(001)", "about": "Part of a network of reactions for the thermal atomic layer deposition of CuAl on itself. The slab was cut from the crystal at rev-vdW-DF2's lattice (a = 12.064, b = 4.085, c = 6.914 Å), and is 11.3 Å thick, with its lowest 70% of atoms held and Al and Cu outermost. That cell is monoclinic, with β = 124.9°. In rev-vdW-DF2 it had the lowest surface energy of 43 endings of 6 low-index faces that aren't polar, each in its smallest cell, at chemical potentials midway between those of the film's equilibria with its two neighbouring solids. In rev-vdW-DF2's tests of this slab with Cl, CO and an adatom, a finer k-mesh than the energies' moved an energy of adsorption by up to 0.02 eV (1.6%), a wider cell (where the site was the same) by 0.01 eV (1.1%), and more held layers by 0.05 eV (3.6%), where the percentages are of those energies' mean size. The film is taken to be this form of the crystal, though it may grow in another, or be amorphous.", "method": "Plane-wave PAW DFT. rev-vdW-DF2 made the structures and vibrations, from starts that learned potentials proposed, and r²SCAN+rVV10, optB88-vdW and RPBE are single points on those structures. optB88-vdW is close kin to rev-vdW-DF2, so their agreement shows little, and RPBE has no dispersion, so it binds large fragments too weakly. A star marks what is adsorbed. Each fragment is alone in its cell on a clean face, where a film that grows is crowded and rough. Energies are electronic, with no zero-point energy unless they say so. The slab is Al60Cu55, with its lowest 80 atoms held, in a cell of 1.23 nm² by 27.5 Å, with a dipole correction. Its k-mesh is 2×2 shifted for structures and 3×3 shifted for energies, which are extrapolated from a Gaussian smearing of 0.2 eV. Each energy had a search for lower electronic states. rev-vdW-DF2's also tested for a magnet, and the other methods have spin only where it found one. Free molecules and solids were relaxed in rev-vdW-DF2 too, in cells and meshes of their own, and each method has one cutoff for them and the slab. Atoms count as bonded within 1.22 times the sum of their covalent radii plus 0.1 Å, and hollows of different stacking aren't told apart. Wavenumbers are with the slab held still, so by the reduced mass the stretch of a bond to one of its atoms is too low, by up to about half where that atom is much the lighter.", "search": "The learned potential PET-MAD relaxed 112 starts, which were made by docking it at random sites. It then tried 64 changes to the lowest. Another learned potential relaxed 144 more starts. DFT relaxed 5 of the proposed structures.", "known_errors": ["Against 9 binding energies of H, O and small molecules on Ru, Rh and Ir, derived from measurements, the mean absolute error was 0.33 eV (29% of the mean size) in rev-vdW-DF2, 0.49 (43%) in r²SCAN+rVV10, 0.33 (29%) in optB88-vdW and 0.29 (25%) in RPBE. In rev-vdW-DF2, all of them were too strong. RPBE's error is mostly that of NH₃ and two alkanes, which it binds too weakly or not at all. In rev-vdW-DF2, 7 differences between them of over 0.2 eV (0.61 on average) were 25% off, and 100% had the right sign. So rev-vdW-DF2 missed our pass mark (0.2 eV and 25%, with differences under 50% off and 85% right in sign). Trends between faces are barely tested. No measured case had a halogen, a precursor or a large ligand, or was on Mo or a compound.", "A random 75 early fragments were searched again, about three times as hard and from another seed. In rev-vdW-DF2 that found a state over 0.1 eV lower (3% of a mean formation energy) in 6 of them, by at most 0.8 eV. The larger ones among them had had about 50 to 65 starts on PET-MAD, where later ones have 112."], "first_starts_that_became_something_else_on_PET-MAD": {"cyclo[CCCH]*": 1}, "formation_energy_eV": {"reaction": "3 CH4(g) → CHCC* + 5.5 H2(g)", "rev-vdW-DF2": 4.91, "r²SCAN+rVV10": 5.48, "optB88-vdW": 4.71, "RPBE": 5.69, "range": "0.98 eV, 19% of their mean size (0.77 eV without RPBE)", "signs": "agree"}, "in_rev-vdW-DF2": {"bonded": "C to 2 Al; C to 1 Al and 1 Cu", "bonds_to_the_slab_Å": {"C1–Al(s)": [2.03, 2.05], "C3–Al(s)": [2.01], "C3–Cu(s)": [2.18]}, "own_bonds_Å": {"C1–C2": 1.29, "C2–C3": 1.35, "C3–H4": 1.09}, "bader_charge_e": -2.04, "bader_charges_e": {"C1": -0.99, "C2": -0.45, "C3": -0.67, "H4": 0.06}, "work_function_eV": {"clean": 4.09, "with_it": 4.34}, "d_band_centre_of_the_bonded_atoms_when_clean_eV": -3.45, "largest_move_of_a_slab_atom_Å": 0.57, "wavenumbers_cm-1": "179 207 340 342 412 531 580 687 1009 1151 1756 3049", "poses_and_their_eV_above_it_on_the_structures_mesh": [["C to 2 Al; C to 1 Al and 1 Cu", 0.0], ["C to 2 Al; C to 1 Al", 0.03], ["C to 2 Al; C to 1 Al and 1 Cu", 0.07], ["C to 2 Al and 2 Cu; C to 1 Al (×2)", 0.29]], "structure_Å": "C1 0.00 0.00 1.49; C2 0.30 -1.21 1.82; C3 0.63 -2.52 1.71; H4 0.69 -3.19 2.58; Al(s) 1.35 0.88 0.25; Al(s) -1.56 -0.46 0.24; Cu(s) -0.69 -3.01 0.05; Al(s) 1.82 -2.79 0.12"}, "run_times": ["a search for a fragment's poses with the learned potential PET-MAD (119 atoms): 798 s on 16 vCPUs (Intel Xeon).", "relaxations with a learned potential, and not DFT (119 atoms): 21 s on one shared H100.", "rev-vdW-DF2 relaxation of a slab, 6 runs (115 to 119 atoms): 104 to 306 s each on 16 vCPUs (AMD EPYC, Intel Xeon).", "rev-vdW-DF2 single point on a slab, with a search for lower electronic states, 4 runs (115 to 119 atoms): 61 to 696 s each on 16 vCPUs (AMD EPYC, Intel Xeon).", "r²SCAN+rVV10 single point on a slab, with a search for lower electronic states, 2 runs (115 to 119 atoms): 171 to 279 s each on 16 vCPUs (AMD EPYC).", "optB88-vdW single point on a slab, with a search for lower electronic states, 2 runs (115 to 119 atoms): 181 to 266 s each on 16 vCPUs (Intel Xeon).", "RPBE single point on a slab, with a search for lower electronic states, 2 runs (115 to 119 atoms): 43 to 116 s each on 16 vCPUs (AMD EPYC).", "rev-vdW-DF2 force constants of an adsorbate by finite differences in the DFT code (119 atoms): 447 s on 16 vCPUs (AMD EPYC)."]}